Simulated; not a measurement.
{"formula": "MgZnTe2", "space_group": "I-42d", "property": "point defect", "of": {"defect": "Al on Zn's site"}, "method": {"name": "r²SCAN+rVV10 supercell at one k-point, searched from several starting structures in PBEsol, corrected for its size, and set against HSE06's band edges", "program": "VASP 6.6.1, with our DFT code for the band edges and the permittivity, and pydefect 0.10.1 for the correction", "known_error": "Twenty donors' levels were 0.15 eV from measured ones on average, but the seven deeper than 0.1 eV were 0.4 off and the worst 1.4; formation energies were 0.5 eV off for Schottky and Frenkel pairs, nearly all in halides, and a like calculation of neutral oxygen vacancies was 0.8 eV off."}, "notes": ["Charges from +1 to −1 were calculated, in a supercell of 48 atoms whose images lie 11.7 Å apart. There, at one mean-value k-point, away from Γ, VASP relaxed nine defect structures with PBEsol, and then, with r²SCAN+rVV10, the best at each charge that the defect held. A relaxation stops, often at its first step in the second functional, once it is predicted to gain under 4 meV more in the first or 8 meV in the second, and that gain is counted. One that runs out of steps may have up to 50 meV left. The size correction (after Kumagai and Oba) uses a static permittivity of 8.6 to 8.7 by axis.", "The remaining notes are on the crystal's structure and ground state.", "The gap in r²SCAN+rVV10 is typically 20 to 30% too narrow, by our tests.", "With spin–orbit coupling a gap in r²SCAN+rVV10 is usually too narrow, so it needn't be nearer the real one than the gap without."], "caution": "Some of these results are doubtful; see the notes after them.", "structure": {"cell": {"a": 6.289, "c": 12.42}, "sites": [["Mg", "4a", 0, 0, 0], ["Zn", "4b", 0, 0, 0.5], ["Te", "8d", 0.2686, 0.25, 0.125]], "relaxed_in": "r²SCAN+rVV10", "starting_structure": "a calculated one from the Alexandria database"}, "values": {"host_band_gap_eV": 2.79, "stable_charges": [1, -1], "further_charges_may_be_stable": true, "transition_levels": [{"charges": "+1/-1", "above_valence_band_eV": 2.4, "below_conduction_band_eV": 0.4}], "formation_energy_with_fermi_level_at_valence_band_top_eV": {"+1": -1.23, "-1": 3.56}, "formation_energy_with_fermi_level_in_mid_gap_eV": 0.17, "growth_for_these_energies": {"favours_the_defect": "most", "chemical_potentials_from_elements_at_0_K_eV": {"Al": 0.0, "Zn": -0.14}, "in_equilibrium_with": ["the phases into which the crystal would decompose, in its place", "elemental Al", "solid ZnTe from the Materials Project", "solid ZnAl₂Te₄ from the Materials Project"]}}, "ground_state": {"method": "r²SCAN+rVV10", "program": "our DFT code", "energy_above_hull_meV_per_atom": 16, "magnetic_order": "none"}, "notes_on_the_results": {"notes": ["Aligned by the mean electrostatic potential, HSE06's valence-band top lies 0.27 eV below r²SCAN+rVV10's, and its conduction-band bottom 0.09 eV above r²SCAN+rVV10's, whose gap is 2.43 eV with the supercell's settings. These values leave out spin–orbit coupling, which narrows the ground state's gap by 0.26 eV. Unless it is said below, a deep level stays put while those edges move, so its depth changes by that edge's shift.", "The level (+1/−1) takes more than one electron at once, but there the charge 0 lies 0.07 eV higher with its electron self-trapped (and its self-interaction taken out), so near that a negative U isn't shown.", "At a charge of +1, it has 4 Te at 2.65 Å, where Zn had 4 Te at 2.65 Å. At a charge of −1, it has 3 Te at 2.74 to 2.80 Å, 2 Mg at 2.95 Å and 1 Zn at 3.27 Å, where Zn had 4 Te at 2.65 Å (of which 1 Te is now 4.30 Å away), and lies 1.9 Å off the site.", "These energies put the crystal 16 meV per atom above its competing phases of other formulas, which is within the functional's error, so it is taken as level with them, which narrows the chemical potentials' range or fixes them.", "The following capture's numbers are only for information, and aren't settled, since one of its two states is never stable. At a charge of 0 the defect can capture a hole from the valence-band top, which frees 2.46 eV. The atoms then move, by 5.9 amu^½ Å in mass-weighted distance, and give 0.57 eV to phonons, so the emission peaks at 1.89 eV. Of that relaxation, 0.08 eV is the correction for the cell's size, mostly for the ions' polarisation beyond it. The motion and its forces are only those within the cell. By the forces that set off that motion, the phonons' mean energy is 17 meV, and so the Huang–Rhys factor is 34. That makes the band 0.23 eV wide at half its height in the cold, and 0.41 eV at 300 K. The two states' parabolas cross 1.6 eV up, which is the classical barrier to capture without light. Any error in HSE06's gap passes into these energies. This capture is at the level (+1/0), 2.46 eV above the valence-band top and 0.33 eV below the conduction-band bottom. That isn't among the levels above, since the state at a charge of 0 misses being stable by 0.07 eV where it comes nearest. In that state the electron traps itself. 32% of its orbital is on one Al, with 44% in all on three Te nearby. The Al's 4 bonds to Te, of 2.65 Å, lengthen by between 0.11 and 0.16 Å. The Al moves 0.18 Å relative to those neighbours.", "With the Fermi level at the valence-band top, the formation energy is 1.23 eV at a charge of 0. By these runs that charge is never stable.", "With the Fermi level less than 1.23 eV above the valence-band top its energy is below zero, so it would form until it had pushed the Fermi level back.", "Only the nearest neighbours are listed, so longer bonds may be left out. HSE06 often makes so wide a gap too narrow, by a few tenths of an eV or, in the widest, by over 2 eV, so levels may lie further from one edge or both than is given, and one just inside the true gap may be missed. The edges' error also passes into the formation energies of charged states, and of those with a shallow or localised carrier."]}, "run_times": {"this_property": ["Our DFT code, r²SCAN single point, 2 runs (8 atoms): 8 s (36 k-points) and 10 s (147 k-points) on 4 vCPUs (AMD EPYC).", "Our DFT code, r²SCAN single point with band energies, 3 runs (8 atoms): from 8 s (36 k-points, bands at 3 k-points) to 14 s (36 k-points, bands at 39 k-points) on 4 vCPUs (AMD EPYC), summing to 34 s.", "Our DFT code, HSE06 single point with band energies (8 atoms, 75 k-points, bands at 3 k-points): 77 s on 16 vCPUs (AMD EPYC).", "Our DFT code, r²SCAN DFPT Γ-point phonons, permittivity and Born charges with their ground state (8 atoms, 75 k-points, further k-points of its own for the field's response): 46 s on 16 vCPUs (AMD EPYC).", "pydefect, finite-size charge corrections, 12 runs: 2 to 3 s each on 4 vCPUs, summing to 26 s.", "Its runs, timed or not, include those on the perfect crystal, and any on an element, but not those behind its hull of competing phases."]}}